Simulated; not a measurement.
{"formula": "SrAg2F6", "space_group": "P2_1/m", "property": "altermagnetism and spin splitting", "method": {"name": "r²SCAN", "program": "dft", "known_error": "Its classing of a given order agreed with a second analysis for all 137 antiferromagnets in our tests, so it is as sure as the calculated order and structure."}, "notes": ["These values belong to the calculated collinear order, which may well not be the real one, and another order would have others.", "The remaining notes are on the crystal's structure and ground state.", "r²SCAN can choose the wrong magnetic order, or give one to a crystal that really has none."], "caution": "The crystal's structure or ground state is in some doubt; see the notes after the results.", "structure": {"cell": {"a": 4.004, "b": 11.922, "c": 5.651, "beta": 98.4}, "sites": [["Ag", "4f", 0.2285, 0.0891, 0.2034], ["Sr", "2e", 0.7296, 0.25, 0.6839], ["F", "2e", 0.1778, 0.25, 0.3936], ["F", "2e", 0.2754, 0.25, 0.9208], ["F", "4f", 0.2196, 0.5781, 0.0529], ["F", "4f", 0.313, 0.5839, 0.5793]], "relaxed_in": "r²SCAN", "starting_structure": "a calculated one from the Alexandria database"}, "values": {"is_altermagnet": false, "largest_spin_moment_within_a_sphere_μB": 0.52}, "ground_state": {"method": "r²SCAN", "program": "dft", "energy_above_hull_meV_per_atom": 66, "magnetic_order": "antiferromagnetic"}, "notes_on_the_results": {"notes": ["In the calculated order, spins are opposed in all of the Ag–Ag pairs at 3.45 Å and in all at 3.84 Å. The real crystal's pattern can be another.", "It isn't an altermagnet, since an inversion takes one spin's atoms to the other's, which makes the two spins' bands the same at every k-point. None of the orders that were searched is one.", "The remaining notes are on the crystal's structure and ground state.", "The crystal's relaxation began in space group P-31m with 9 atoms in the primitive cell, and didn't keep that symmetry.", "Against the structure on which the magnetic orders were first compared, the lowest one's relaxation strains the crystal by up to 36.2% and shifts atoms by up to 1.29 Å.", "Without a U, the gap in r²SCAN of a compound with moments on an open d shell can be several times too narrow."]}}